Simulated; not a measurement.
{"formula": "Zr6PdTe2", "space_group": "P-62m", "property": "plasma frequency and Fermi velocity", "method": {"name": "r²SCAN", "program": "The DFT code and BoltzTraP2 26.3.1", "known_error": "In our tests on 28 metals, its plasma frequencies missed the measured ones by 13% in the median and were mostly too high, most of all in the magnets Fe and FeSn, at 1.7 and 2.6 times the measured."}, "notes": ["BoltzTraP2 interpolated the bands from 120 irreducible k-points. The sums over the Fermi surface are at 300 K, without spin–orbit coupling. The plasma frequency is Drude's, unscreened. All electrons are taken to have one mean free path λ, which isn't calculated. Correlations that make electrons heavier are left out."], "caution": "Some of these results are doubtful; see the notes after them.", "values": {"plasma_frequency_eV": 2.81, "rms_fermi_velocity_1e5_m_per_s": 3.64, "resistivity_times_mean_free_path_1e-16_ohm_m2": 24.3, "lowest_plasma_frequency_eV": 1.24, "highest_plasma_frequency_eV": 4.54, "resistivity_times_mean_free_path_along_best_axis_1e-16_ohm_m2": 9.46, "resistivity_times_mean_free_path_along_worst_axis_1e-16_ohm_m2": 113}, "structure": {"cell": {"a": 7.775, "c": 3.764}, "sites": [["Zr", "3f", 0.4112, 0, 0], ["Zr", "3g", 0.7518, 0, 0.5], ["Pd", "1a", 0, 0, 0], ["Te", "2d", "1/3", "2/3", 0.5]], "relaxed_in": "r²SCAN", "starting_structure": "a calculated one from the Alexandria database"}, "ground_state": {"method": "r²SCAN", "program": "dft", "energy_above_hull_meV_per_atom": 0, "magnetic_order": "none"}, "notes_on_the_results": {"notes": ["The plasma frequency is 1.24 eV in the ab plane and 4.54 along c, with a root mean square of 2.81. On their own k-mesh, these sums have 0.50 states per eV and atom at the Fermi level.", "The resistivity times λ is 113 × 10⁻¹⁶ Ω m² in the ab plane and 9.46 along c, with a harmonic mean of 24.3.", "Its free electrons move almost only along one direction. Such a metal often opens a gap by a Peierls distortion, which needs a larger cell or less symmetry than the relaxation allows."]}, "run_times": {"this_property": ["r²SCAN single point with band energies (9 atoms, 275 k-points, bands at 49 k-points): 28 s on 4 vCPUs (AMD EPYC).", "r²SCAN single point with band energies, 2 runs (9 atoms, 275 k-points): 18 s (bands at 120 k-points) and 26 s (bands at 320 k-points) on 16 vCPUs (AMD EPYC).", "BoltzTraP2, band interpolation and Boltzmann transport, 2 runs (9 atoms, 9 bands): 3 s (49 irreducible k-points) and 3 s (120 irreducible k-points) on 4 vCPUs (AMD EPYC).", "Together these used 14 vCPU-minutes."]}}